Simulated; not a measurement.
{"formula": "Mo2NiPt", "space_group": "Pmm2", "property": "magnetic moments under pressure", "method": {"name": "r²SCAN, from cells of slightly less and more volume with the shape and atoms relaxed, at 0 K", "program": "dft", "known_error": "In our tests of r²SCAN on three strongly magnetic metals, the net moment's fall with pressure was within 12% of the measured one in two of them, but three times too small in YFe₂, and in 29 crystals whose d ln m/d ln V was 1 or more, another meta-GGA found no magnetic order in half, and typically differed by a factor of two in the rest."}, "notes": ["The values leave out spin–orbit coupling."], "caution": "The crystal's structure or ground state is in some doubt; see the notes after the results.", "structure": {"cell": {"a": 2.682, "b": 4.359, "c": 4.838}, "sites": [["Mo", "1a", 0, 0, 0], ["Mo", "1b", 0, 0.5, 0.3273], ["Ni", "1c", 0.5, 0, 0.4933], ["Pt", "1d", 0.5, 0.5, 0.8102]], "relaxed_in": "r²SCAN", "starting_structure": "a calculated one from the Alexandria database"}, "values": {"log_moment_slope_with_log_volume": null, "hydrostatic_bulk_modulus_GPa": 270}, "ground_state": {"method": "r²SCAN", "program": "dft", "energy_above_hull_meV_per_atom": 41, "magnetic_order": "ferromagnetic", "kind_of_order_is_decided_in_this_method": false}, "notes_on_the_results": {"notes": ["With 2% less and more volume (steps of 0.02 in ln V), and the shape and atoms relaxed, in the same magnetic order, the pressure changes by +5.60 and −5.18 GPa, which is a bulk modulus of 270 GPa. Each 1% of volume changes a by 0.30%, b by 0.34% and c by 0.36%.", "The moments are lost when squeezed, so no slope is given. From the squeezed cell to the stretched one, the integral of the spin density's size is 0.000, 0.089 and 0.108 μB per atom.", "The remaining notes are on the crystal's structure and ground state.", "The magnetic order is undecided, since the lowest states are too close to rank with confidence. DFT often gives a metal weak moments that the real one lacks, so this one's may not be real."]}, "run_times": {"this_property": ["r²SCAN relaxation in a fixed cell, 10 runs (4 atoms, 3,600 k-points, spin-polarised): from 34 s (3 steps) to 3.9 min (5 steps) on 16 vCPUs, summing to 20 min."]}}